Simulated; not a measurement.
{"material": "amorphous Sc₀.₆Mg₀.₄O₁.₃ on InGaSb₂", "family": "amorphous insulators on silicon, germanium and other cubic channels", "design": {"channel": "InGaSb2", "host": "Sc", "guest": "Mg", "share": 0.4, "nitrogen": 0}, "what": "one periodic stack of amorphous Sc₀.₆Mg₀.₄O₁.₃ and InGaSb₂(001), with two interfaces", "formula": "Ga24In24Mg32Sc48O116Sb40", "method": "A stack is periodic, with two abrupt interfaces on InGaSb₂(001), and has no native oxide, interlayer, hydrogen or fixed charge. Both of the channel's faces end in Ga and In. The insulator has just enough extra anions to take the electrons of the faces' cut bonds. The channel is an unstrained, ordered cell of eight atoms, and not a random alloy. The insulator was melted and quenched between the faces by the learned potential PET-MAD, with every mass set to 25 u, under restraints that keep the channel whole, its back bonds free of anions, the anions apart and the film unpolarised. Then r²SCAN relaxed it for up to about eight steps at one k-point, with the channel's inner planes held, and lined up the two sides by the potentials at their atoms. The insulator's edges are medians over 6 cells of the glass alone, which PET-MAD quenched and r²SCAN relaxed. They are from PBE0 with 1/ε∞ of exact exchange, in one snapshot of PET-MAD's zero-point and 300 K vibrations. The channel's edges are HSE06's at r²SCAN's lattice, with the valence edge raised as spin–orbit coupling raises r²SCAN's. The code is our DFT code, but for the channel's lattice and spin–orbit shift and the glass's ε∞, which are VASP's.", "check_against_measurements": {"summary": "This method failed its check, against internal photoemission from one group on 12 channels and photoemission from seven groups on silicon. Between channels, a change in the insulator's conduction edge over the channel's valence edge was 0.68 eV off (root mean square), where 0.5 was allowed and predicting no change gives 0.70. A change of insulator was 0.69 eV off for electrons, against 0.64, and 0.87 for holes, against 0.92. Without silica, both were about twice as far off as predicting no change. Against internal photoemission, the conduction edges of insulators other than silica lay 0.5 eV too low on silicon, on average, and 0.5 eV too high on germanium. Barriers for holes were 0.7 eV too high on average, and Al₂O₃'s and HfO₂'s on silicon 0.9 to 2.3 eV too high. Nine of the alloy channels weren't compared, SiGe among them. The channel's gap, which the barrier for electrons subtracts, is unchecked, as are the density, the permittivity and the bonds.", "properties": {}}, "caveats": ["The potential feels no long-range field, and it sets where the ions near the interface end up, and so the interface's dipole. Melting eight pairs again in r²SCAN moved their mean barriers by up to 0.7 eV, and the standard errors leave that out.", "A stack has a gap if r²SCAN gives it over 0.3 eV at its one k-point. The others are averaged in, and the mean is unsound if they are the majority.", "By our own rule, a cell is partly crystallised if its cations' strongest Bragg peak is over half a perfect crystal's. Glassy ones have 0.15 to 0.4 of it, and some lie between.", "The hybrid's gaps of these glasses can miss those of real films by about 2 eV either way. Silica's is 9.9 eV against a measured 8.9 (Afanas'ev and Stesmans, 2000)."], "caution": "Some of these results are doubtful; see the notes after them.", "this_stack": {"electron_barrier_ev": 3.118, "hole_barrier_ev": 2.816, "r2scan_gap_at_one_k_point_ev": 1.001}, "mean_of_all_stacks": {"electron_barrier_ev": 3.097, "hole_barrier_ev": 2.835, "percent_with_a_gap": 100.0}, "partly_crystallised": false, "strongest_bragg_peak_of_the_cations": 0.191, "mean_atom_of_the_channel_faces": {"bonds_to_insulator_anions": 2.062, "bonds_to_insulator_cations": 0.438, "bonds_along_the_face": 0.0, "share_with_under_four_bonds": 0.0}, "largest_force_left_ev_angstrom": 0.064, "quench_ps": 14.1, "structure_from_learned_potential": {"lattice_angstrom": [[12.697, 0.0, 0.0], [0.0, 12.697, 0.0], [0.0, 0.0, 33.757]], "sites_fractional": [["Ga", 0.9938, 0.0081, 0.4658], ["In", 0.2921, 0.2755, 0.4681], ["Ga", 0.018, 0.5173, 0.4588], ["In", 0.2114, 0.7329, 0.4757], ["Ga", 0.5661, 0.0312, 0.4886], ["In", 0.7278, 0.2576, 0.4728], ["Ga", 0.4599, 0.4923, 0.4685], ["In", 0.8175, 0.7843, 0.4785], ["Sb", 0.1251, 0.3674, 0.4216], ["Sb", 0.4094, 0.1199, 0.4292], ["Sb", 0.1176, 0.88, 0.4212], ["Sb", 0.3757, 0.6442, 0.4247], ["Sb", 0.6017, 0.3817, 0.4235], ["Sb", 0.8776, 0.1425, 0.4253], ["Sb", 0.637, 0.8798, 0.4366], ["Sb", 0.8886, 0.6393, 0.4191], ["Ga", 0.0006, 0.2514, 0.3756], ["In", 0.2602, 0.0079, 0.3786], ["Ga", 0.0065, 0.7578, 0.3732], ["In", 0.2549, 0.5056, 0.3769], ["Ga", 0.499, 0.2478, 0.3759], ["In", 0.7507, 0.0012, 0.3794], ["Ga", 0.5062, 0.7581, 0.3794], ["In", 0.7491, 0.5019, 0.3776], ["Sb", 0.1164, 0.125, 0.3291], ["Sb", 0.3836, 0.375, 0.3291], ["Sb", 0.1164, 0.625, 0.3291], ["Sb", 0.3836, 0.875, 0.3291], ["Sb", 0.6164, 0.125, 0.3291], ["Sb", 0.8836, 0.375, 0.3291], ["Sb", 0.6164, 0.625, 0.3291], ["Sb", 0.8836, 0.875, 0.3291], ["Ga", 0.0, 0.0, 0.2821], ["In", 0.25, 0.25, 0.2821], ["Ga", 0.0, 0.5, 0.2821], ["In", 0.25, 0.75, 0.2821], ["Ga", 0.5, 0.0, 0.2821], ["In", 0.75, 0.25, 0.2821], ["Ga", 0.5, 0.5, 0.2821], ["In", 0.75, 0.75, 0.2821], ["Sb", 0.1164, 0.375, 0.2351], ["Sb", 0.3836, 0.125, 0.2351], ["Sb", 0.1164, 0.875, 0.2351], ["Sb", 0.3836, 0.625, 0.2351], ["Sb", 0.6164, 0.375, 0.2351], ["Sb", 0.8836, 0.125, 0.2351], ["Sb", 0.6164, 0.875, 0.2351], ["Sb", 0.8836, 0.625, 0.2351], ["Ga", 0.0, 0.25, 0.1881], ["In", 0.25, 0.0, 0.1881], ["Ga", 0.0, 0.75, 0.1881], ["In", 0.25, 0.5, 0.1881], ["Ga", 0.5, 0.25, 0.1881], ["In", 0.75, 0.0, 0.1881], ["Ga", 0.5, 0.75, 0.1881], ["In", 0.75, 0.5, 0.1881], ["Sb", 0.1164, 0.125, 0.1411], ["Sb", 0.3836, 0.375, 0.1411], ["Sb", 0.1164, 0.625, 0.1411], ["Sb", 0.3836, 0.875, 0.1411], ["Sb", 0.6164, 0.125, 0.1411], ["Sb", 0.8836, 0.375, 0.1411], ["Sb", 0.6164, 0.625, 0.1411], ["Sb", 0.8836, 0.875, 0.1411], ["Ga", 0.0009, 0.9987, 0.092], ["In", 0.2415, 0.2584, 0.0947], ["Ga", 0.995, 0.5064, 0.0929], ["In", 0.2447, 0.7563, 0.0886], ["Ga", 0.4985, 0.999, 0.0954], ["In", 0.749, 0.2531, 0.0897], ["Ga", 0.5044, 0.4987, 0.0923], ["In", 0.7461, 0.7557, 0.0937], ["Sb", 0.1241, 0.3932, 0.0448], ["Sb", 0.3738, 0.1225, 0.0531], ["Sb", 0.1094, 0.887, 0.0359], ["Sb", 0.4003, 0.6356, 0.0431], ["Sb", 0.6145, 0.3808, 0.0398], ["Sb", 0.8959, 0.1288, 0.0433], ["Sb", 0.6242, 0.894, 0.0453], ["Sb", 0.8772, 0.6342, 0.046], ["Ga", 0.0323, 0.2488, 0.9988], ["In", 0.233, 0.0486, 0.9938], ["Ga", 0.9561, 0.7779, 0.9941], ["In", 0.3065, 0.4719, 0.0008], ["Ga", 0.477, 0.2454, 0.0038], ["In", 0.7761, 0.9946, 0.9931], ["Ga", 0.5368, 0.752, 0.9968], ["In", 0.7273, 0.5398, 0.9942], ["Sc", 0.2995, 0.4777, 0.6098], ["O", 0.5003, 0.4052, 0.8396], ["O", 0.0563, 0.813, 0.7538], ["Mg", 0.23, 0.5127, 0.5153], ["O", 0.0476, 0.3077, 0.8163], ["O", 0.8377, 0.4996, 0.9537], ["O", 0.9929, 0.9569, 0.5839], ["Sc", 0.2967, 0.5969, 0.7866], ["O", 0.8406, 0.1848, 0.7897], ["O", 0.7014, 0.9761, 0.7564], ["O", 0.3672, 0.7832, 0.6771], ["O", 0.8639, 0.8234, 0.6239], ["O", 0.8269, 0.8329, 0.8053], ["Mg", 0.5172, 0.2156, 0.7339], ["Sc", 0.3194, 0.0463, 0.8909], ["Mg", 0.2971, 0.117, 0.7843], ["O", 0.8982, 0.9366, 0.8911], ["Sc", 0.8115, 0.2838, 0.74], ["O", 0.8763, 0.9266, 0.7182], ["O", 0.3337, 0.4281, 0.484], ["O", 0.0718, 0.0527, 0.5102], ["Sc", 0.4458, 0.6405, 0.5481], ["Sc", 0.3239, 0.8068, 0.7348], ["O", 0.487, 0.1568, 0.6113], ["O", 0.527, 0.1529, 0.967], ["O", 0.4874, 0.2937, 0.6806], ["O", 0.0043, 0.5166, 0.8152], ["Sc", 0.6815, 0.2107, 0.8093], ["O", 0.1068, 0.6012, 0.4927], ["O", 0.4845, 0.8156, 0.7387], ["O", 0.7073, 0.0472, 0.8422], ["O", 0.3288, 0.9705, 0.7547], ["O", 0.6528, 0.1381, 0.5071], ["O", 0.3868, 0.7883, 0.5771], ["O", 0.2055, 0.4435, 0.5644], ["Sc", 0.0277, 0.9482, 0.7211], ["Sc", 0.0347, 0.8389, 0.6254], ["Mg", 0.6269, 0.4371, 0.5448], ["O", 0.6924, 0.5403, 0.5811], ["Sc", 0.5708, 0.298, 0.6281], ["Sc", 0.5316, 0.8693, 0.5669], ["O", 0.7056, 0.2464, 0.6118], ["O", 0.8455, 0.6885, 0.7255], ["O", 0.378, 0.0843, 0.8339], ["Mg", 0.7191, 0.1969, 0.5578], ["Sc", 0.4228, 0.2595, 0.8484], ["O", 0.2922, 0.2737, 0.814], ["Sc", 0.3262, 0.2865, 0.6718], ["Sc", 0.0687, 0.4403, 0.8634], ["Mg", 0.6832, 0.8702, 0.6342], ["Sc", 0.7644, 0.8213, 0.7481], ["Mg", 0.896, 0.2799, 0.8447], ["O", 0.9538, 0.2646, 0.9544], ["Mg", 0.8101, 0.0054, 0.8], ["O", 0.7989, 0.1677, 0.6983], ["Mg", 0.3433, 0.6312, 0.6727], ["O", 0.0883, 0.5703, 0.8962], ["Sc", 0.0105, 0.1567, 0.781], ["Mg", 0.3624, 0.8056, 0.9151], ["O", 0.295, 0.5574, 0.8471], ["Sc", 0.1645, 0.215, 0.8469], ["Mg", 0.9835, 0.8436, 0.8051], ["O", 0.4942, 0.8248, 0.9505], ["O", 0.2032, 0.4689, 0.768], ["Sc", 0.2965, 0.3388, 0.7599], ["Sc", 0.2565, 0.5881, 0.9027], ["Sc", 0.0378, 0.4273, 0.7702], ["O", 0.3125, 0.3076, 0.6101], ["O", 0.8717, 0.5681, 0.6521], ["O", 0.0144, 0.7175, 0.6665], ["Mg", 0.2238, 0.7969, 0.8488], ["O", 0.3246, 0.8988, 0.8682], ["Sc", 0.5427, 0.9803, 0.7539], ["Sc", 0.2598, 0.3041, 0.9364], ["O", 0.2212, 0.7403, 0.9049], ["O", 0.5149, 0.9088, 0.8094], ["O", 0.9807, 0.7196, 0.9443], ["O", 0.1507, 0.113, 0.8032], ["O", 0.3518, 0.1954, 0.737], ["Sc", 0.8224, 0.7117, 0.663], ["O", 0.8637, 0.3522, 0.6482], ["O", 0.966, 0.0024, 0.8036], ["Sc", 0.7411, 0.7189, 0.8373], ["O", 0.9894, 0.2911, 0.7365], ["Mg", 0.0416, 0.9068, 0.5328], ["Sc", 0.9738, 0.6038, 0.5398], ["Sc", 0.6417, 0.384, 0.8765], ["O", 0.6657, 0.7223, 0.7744], ["Sc", 0.1858, 0.4926, 0.698], ["O", 0.4207, 0.6567, 0.9045], ["O", 0.1767, 0.8402, 0.5229], ["O", 0.6574, 0.2813, 0.7573], ["O", 0.3419, 0.9985, 0.6522], ["Sc", 0.7459, 0.9626, 0.8908], ["Mg", 0.9953, 0.3559, 0.616], ["Sc", 0.0068, 0.6881, 0.7238], ["O", 0.6175, 0.507, 0.739], ["O", 0.7574, 0.015, 0.6403], ["O", 0.8461, 0.8572, 0.9733], ["O", 0.573, 0.2125, 0.8625], ["Mg", 0.5363, 0.4551, 0.7837], ["O", 0.3381, 0.9952, 0.9494], ["O", 0.9215, 0.4154, 0.8819], ["O", 0.8444, 0.6981, 0.5321], ["Sc", 0.5403, 0.0457, 0.8407], ["O", 0.6198, 0.4429, 0.6497], ["O", 0.3397, 0.4577, 0.672], ["Mg", 0.9387, 0.5757, 0.9225], ["Mg", 0.9112, 0.3766, 0.5395], ["O", 0.5025, 0.0228, 0.8979], ["O", 0.5292, 0.333, 0.5696], ["O", 0.2674, 0.4653, 0.9406], ["O", 0.6861, 0.8401, 0.6924], ["O", 0.4318, 0.5596, 0.5975], ["Sc", 0.7177, 0.6999, 0.5706], ["O", 0.5163, 0.0626, 0.7039], ["Sc", 0.7508, 0.5654, 0.7556], ["O", 0.2861, 0.2135, 0.5273], ["Sc", 0.0829, 0.2189, 0.6923], ["Mg", 0.3618, 0.9224, 0.8122], ["Mg", 0.8727, 0.5311, 0.8448], ["Sc", 0.225, 0.7566, 0.5685], ["Sc", 0.5143, 0.459, 0.6974], ["O", 0.1601, 0.0824, 0.8878], ["O", 0.4552, 0.5932, 0.795], ["Sc", 0.5029, 0.9967, 0.953], ["O", 0.0702, 0.4399, 0.6552], ["O", 0.9581, 0.4946, 0.582], ["O", 0.8461, 0.442, 0.7398], ["O", 0.199, 0.8675, 0.61], ["Mg", 0.8572, 0.7903, 0.9167], ["O", 0.0755, 0.8362, 0.8514], ["O", 0.0799, 0.9479, 0.6662], ["O", 0.699, 0.8793, 0.5745], ["O", 0.0634, 0.6983, 0.5818], ["Mg", 0.9292, 0.454, 0.6891], ["Sc", 0.4132, 0.2332, 0.5709], ["O", 0.9761, 0.1599, 0.868], ["O", 0.2104, 0.593, 0.6401], ["Mg", 0.7701, 0.4651, 0.6264], ["O", 0.4339, 0.3968, 0.7485], ["O", 0.1388, 0.3168, 0.8949], ["Mg", 0.4926, 0.0383, 0.6466], ["O", 0.578, 0.7276, 0.5466], ["O", 0.527, 0.8895, 0.6307], ["O", 0.7489, 0.3351, 0.8375], ["Sc", 0.585, 0.6903, 0.9118], ["Mg", 0.2113, 0.0778, 0.5302], ["Sc", 0.021, 0.0073, 0.8617], ["Sc", 0.8304, 0.9613, 0.5901], ["O", 0.2228, 0.1543, 0.672], ["O", 0.0416, 0.5364, 0.723], ["O", 0.6015, 0.5354, 0.8929], ["O", 0.0244, 0.2843, 0.5634], ["O", 0.364, 0.3211, 0.9839], ["Mg", 0.8461, 0.3581, 0.9331], ["O", 0.2001, 0.334, 0.7083], ["O", 0.937, 0.4826, 0.5013], ["O", 0.5466, 0.1201, 0.7856], ["Mg", 0.3556, 0.8597, 0.6285], ["O", 0.7029, 0.308, 0.9221], ["Sc", 0.0437, 0.5855, 0.6278], ["O", 0.3098, 0.7686, 0.7972], ["Mg", 0.0684, 0.7304, 0.8963], ["O", 0.6762, 0.7059, 0.6316], ["O", 0.6281, 0.6595, 0.9707], ["O", 0.8695, 0.6638, 0.8773], ["O", 0.4912, 0.9817, 0.5298], ["O", 0.7589, 0.3309, 0.5288], ["O", 0.0584, 0.0981, 0.7288], ["Mg", 0.0519, 0.1944, 0.9181], ["O", 0.5012, 0.6174, 0.6764], ["O", 0.1722, 0.1135, 0.584], ["Sc", 0.5222, 0.7439, 0.7943], ["Mg", 0.5756, 0.5768, 0.6248], ["Mg", 0.3403, 0.0639, 0.7057], ["O", 0.2959, 0.6493, 0.5264], ["O", 0.3399, 0.2238, 0.8962], ["O", 0.1536, 0.1888, 0.9689], ["Sc", 0.8298, 0.1946, 0.6406], ["Sc", 0.533, 0.7703, 0.6828], ["O", 0.5729, 0.7028, 0.8487], ["O", 0.8492, 0.1203, 0.5768], ["O", 0.2737, 0.6442, 0.7273], ["Mg", 0.6247, 0.1763, 0.9219], ["O", 0.7577, 0.5726, 0.8135], ["O", 0.525, 0.5264, 0.5145], ["Sc", 0.4691, 0.5655, 0.8566], ["Sc", 0.7579, 0.015, 0.6999], ["O", 0.9222, 0.9031, 0.4954], ["O", 0.7097, 0.8069, 0.8941], ["Sc", 0.1949, 0.0291, 0.6348], ["Mg", 0.1872, 0.289, 0.5683], ["O", 0.0016, 0.19, 0.6375], ["Sc", 0.0096, 0.1298, 0.5791], ["O", 0.6925, 0.0336, 0.9404]]}, "structure_after_r2scan": {"lattice_angstrom": [[12.697, 0.0, 0.0], [0.0, 12.697, 0.0], [0.0, 0.0, 33.757]], "sites_fractional": [["Ga", 0.9869, 1.0, 0.4674], ["In", 0.2888, 0.2665, 0.4692], ["Ga", 0.0155, 0.5089, 0.4596], ["In", 0.208, 0.7237, 0.4765], ["Ga", 0.5608, 0.0209, 0.4886], ["In", 0.7241, 0.2481, 0.474], ["Ga", 0.4574, 0.4841, 0.4693], ["In", 0.8141, 0.7716, 0.4799], ["Sb", 0.1244, 0.3613, 0.4225], ["Sb", 0.4094, 0.1166, 0.4291], ["Sb", 0.1147, 0.8755, 0.4226], ["Sb", 0.3758, 0.6401, 0.4258], ["Sb", 0.6014, 0.3767, 0.4246], ["Sb", 0.877, 0.1393, 0.4263], ["Sb", 0.637, 0.8721, 0.4367], ["Sb", 0.8897, 0.6341, 0.4196], ["Ga", 0.9992, 0.2495, 0.3756], ["In", 0.2578, 0.0043, 0.3794], ["Ga", 0.0046, 0.7558, 0.3734], ["In", 0.2532, 0.503, 0.3776], ["Ga", 0.4986, 0.2467, 0.3759], ["In", 0.7491, 0.9985, 0.3801], ["Ga", 0.5052, 0.756, 0.3799], ["In", 0.7471, 0.4997, 0.3782], ["Sb", 0.1164, 0.125, 0.3291], ["Sb", 0.3836, 0.375, 0.3291], ["Sb", 0.1164, 0.625, 0.3291], ["Sb", 0.3836, 0.875, 0.3291], ["Sb", 0.6164, 0.125, 0.3291], ["Sb", 0.8836, 0.375, 0.3291], ["Sb", 0.6164, 0.625, 0.3291], ["Sb", 0.8836, 0.875, 0.3291], ["Ga", 0.0, 0.0, 0.2821], ["In", 0.25, 0.25, 0.2821], ["Ga", 0.0, 0.5, 0.2821], ["In", 0.25, 0.75, 0.2821], ["Ga", 0.5, 0.0, 0.2821], ["In", 0.75, 0.25, 0.2821], ["Ga", 0.5, 0.5, 0.2821], ["In", 0.75, 0.75, 0.2821], ["Sb", 0.1164, 0.375, 0.2351], ["Sb", 0.3836, 0.125, 0.2351], ["Sb", 0.1164, 0.875, 0.2351], ["Sb", 0.3836, 0.625, 0.2351], ["Sb", 0.6164, 0.375, 0.2351], ["Sb", 0.8836, 0.125, 0.2351], ["Sb", 0.6164, 0.875, 0.2351], ["Sb", 0.8836, 0.625, 0.2351], ["Ga", 0.0, 0.25, 0.1881], ["In", 0.25, 0.0, 0.1881], ["Ga", 0.0, 0.75, 0.1881], ["In", 0.25, 0.5, 0.1881], ["Ga", 0.5, 0.25, 0.1881], ["In", 0.75, 0.0, 0.1881], ["Ga", 0.5, 0.75, 0.1881], ["In", 0.75, 0.5, 0.1881], ["Sb", 0.1164, 0.125, 0.1411], ["Sb", 0.3836, 0.375, 0.1411], ["Sb", 0.1164, 0.625, 0.1411], ["Sb", 0.3836, 0.875, 0.1411], ["Sb", 0.6164, 0.125, 0.1411], ["Sb", 0.8836, 0.375, 0.1411], ["Sb", 0.6164, 0.625, 0.1411], ["Sb", 0.8836, 0.875, 0.1411], ["Ga", 0.0012, 0.9955, 0.092], ["In", 0.241, 0.2579, 0.0952], ["Ga", 0.9962, 0.5039, 0.093], ["In", 0.2464, 0.7524, 0.0886], ["Ga", 0.4994, 0.9967, 0.0954], ["In", 0.7507, 0.2503, 0.0901], ["Ga", 0.5046, 0.4961, 0.0924], ["In", 0.7482, 0.7529, 0.0938], ["Sb", 0.118, 0.3843, 0.0442], ["Sb", 0.3687, 0.1151, 0.0548], ["Sb", 0.106, 0.8765, 0.0367], ["Sb", 0.3947, 0.6239, 0.0426], ["Sb", 0.6103, 0.3704, 0.0409], ["Sb", 0.8894, 0.118, 0.0435], ["Sb", 0.6181, 0.8831, 0.0453], ["Sb", 0.8739, 0.6245, 0.0464], ["Ga", 0.0279, 0.2332, 1.0], ["In", 0.2302, 0.0348, 0.9961], ["Ga", 0.9521, 0.7651, 0.9946], ["In", 0.3013, 0.4555, 0.0016], ["Ga", 0.4745, 0.2308, 0.0047], ["In", 0.7701, 0.9798, 0.9937], ["Ga", 0.5328, 0.7361, 0.9973], ["In", 0.7241, 0.5242, 0.9957], ["Sc", 0.296, 0.4601, 0.6117], ["O", 0.4942, 0.3847, 0.8415], ["O", 0.0514, 0.79, 0.7553], ["Mg", 0.2272, 0.5021, 0.5159], ["O", 0.0441, 0.2871, 0.8185], ["O", 0.8352, 0.4796, 0.9563], ["O", 0.9907, 0.9378, 0.5858], ["Sc", 0.292, 0.5763, 0.7879], ["O", 0.8367, 0.1643, 0.7918], ["O", 0.6975, 0.9558, 0.7579], ["O", 0.3638, 0.7624, 0.6784], ["O", 0.8605, 0.8014, 0.6245], ["O", 0.8226, 0.8109, 0.8068], ["Mg", 0.5104, 0.1962, 0.7361], ["Sc", 0.3144, 0.0267, 0.893], ["Mg", 0.2893, 0.0945, 0.786], ["O", 0.8942, 0.9154, 0.8915], ["Sc", 0.8069, 0.2619, 0.7416], ["O", 0.8736, 0.9031, 0.7199], ["O", 0.3301, 0.4196, 0.4835], ["O", 0.0629, 0.0427, 0.5128], ["Sc", 0.4416, 0.6267, 0.5497], ["Sc", 0.3203, 0.7859, 0.7364], ["O", 0.475, 0.1389, 0.6133], ["O", 0.5238, 0.1351, 0.9691], ["O", 0.4819, 0.2718, 0.682], ["O", 0.9966, 0.4943, 0.8168], ["Sc", 0.6773, 0.1879, 0.811], ["O", 0.1036, 0.5924, 0.4935], ["O", 0.4807, 0.7955, 0.7401], ["O", 0.7017, 0.0256, 0.8436], ["O", 0.3208, 0.9485, 0.7566], ["O", 0.6502, 0.1261, 0.5067], ["O", 0.3836, 0.7741, 0.5778], ["O", 0.2041, 0.4313, 0.5649], ["Sc", 0.0248, 0.9265, 0.7231], ["Sc", 0.0317, 0.8176, 0.6268], ["Mg", 0.6199, 0.42, 0.5468], ["O", 0.6864, 0.5229, 0.5828], ["Sc", 0.5652, 0.2758, 0.6292], ["Sc", 0.5289, 0.8546, 0.568], ["O", 0.6976, 0.218, 0.6128], ["O", 0.8394, 0.6672, 0.7268], ["O", 0.3718, 0.0631, 0.8356], ["Mg", 0.7186, 0.1771, 0.5581], ["Sc", 0.4175, 0.2378, 0.8495], ["O", 0.287, 0.252, 0.8152], ["Sc", 0.3209, 0.2647, 0.6726], ["Sc", 0.0609, 0.4185, 0.8653], ["Mg", 0.6792, 0.8517, 0.6359], ["Sc", 0.7597, 0.7999, 0.7497], ["Mg", 0.8903, 0.2578, 0.8461], ["O", 0.9488, 0.2446, 0.9557], ["Mg", 0.8051, 0.9828, 0.8018], ["O", 0.7974, 0.1456, 0.6999], ["Mg", 0.3396, 0.6097, 0.6754], ["O", 0.0822, 0.5503, 0.8975], ["Sc", 0.0055, 0.1354, 0.7828], ["Mg", 0.3586, 0.7838, 0.9163], ["O", 0.2899, 0.5399, 0.8485], ["Sc", 0.1612, 0.1958, 0.8488], ["Mg", 0.9792, 0.8224, 0.8064], ["O", 0.488, 0.8082, 0.9516], ["O", 0.199, 0.4478, 0.7694], ["Sc", 0.2919, 0.3168, 0.761], ["Sc", 0.2507, 0.5683, 0.9041], ["Sc", 0.0346, 0.4059, 0.772], ["O", 0.3043, 0.2912, 0.6114], ["O", 0.8648, 0.5475, 0.6536], ["O", 0.008, 0.6958, 0.6676], ["Mg", 0.2202, 0.7752, 0.8504], ["O", 0.3195, 0.8782, 0.8702], ["Sc", 0.5383, 0.9604, 0.7557], ["Sc", 0.2541, 0.2849, 0.9379], ["O", 0.2161, 0.7204, 0.9069], ["O", 0.5089, 0.8879, 0.811], ["O", 0.9747, 0.7016, 0.9456], ["O", 0.1438, 0.0898, 0.8068], ["O", 0.3439, 0.1732, 0.7387], ["Sc", 0.818, 0.6918, 0.6644], ["O", 0.855, 0.3312, 0.6488], ["O", 0.961, 0.9809, 0.8047], ["Sc", 0.7352, 0.6979, 0.8384], ["O", 0.9854, 0.27, 0.7387], ["Mg", 0.0363, 0.8943, 0.5336], ["Sc", 0.9723, 0.591, 0.541], ["Sc", 0.6351, 0.3622, 0.878], ["O", 0.6606, 0.7023, 0.7764], ["Sc", 0.1791, 0.47, 0.6986], ["O", 0.416, 0.6355, 0.9064], ["O", 0.1727, 0.8306, 0.5237], ["O", 0.6536, 0.2575, 0.7588], ["O", 0.3359, 0.9781, 0.6538], ["Sc", 0.7425, 0.9424, 0.8921], ["Mg", 0.9876, 0.3335, 0.6179], ["Sc", 0.0006, 0.6663, 0.725], ["O", 0.6119, 0.4851, 0.7406], ["O", 0.7578, 0.9939, 0.6421], ["O", 0.8427, 0.8439, 0.9738], ["O", 0.5679, 0.1923, 0.8641], ["Mg", 0.5309, 0.4343, 0.7855], ["O", 0.3337, 0.9817, 0.952], ["O", 0.9142, 0.3938, 0.8837], ["O", 0.8414, 0.6852, 0.5334], ["Sc", 0.5344, 0.0239, 0.8425], ["O", 0.6132, 0.4216, 0.6506], ["O", 0.3376, 0.4367, 0.6741], ["Mg", 0.9332, 0.5562, 0.9239], ["Mg", 0.9083, 0.3648, 0.5407], ["O", 0.4945, 0.0061, 0.8997], ["O", 0.5214, 0.3157, 0.5717], ["O", 0.26, 0.4464, 0.942], ["O", 0.6819, 0.8218, 0.6941], ["O", 0.4253, 0.5463, 0.5995], ["Sc", 0.7136, 0.6826, 0.5724], ["O", 0.5077, 0.0416, 0.7059], ["Sc", 0.7454, 0.5438, 0.7569], ["O", 0.2798, 0.2012, 0.5279], ["Sc", 0.0775, 0.1978, 0.6937], ["Mg", 0.3561, 0.9019, 0.8141], ["Mg", 0.8647, 0.5085, 0.8463], ["Sc", 0.2218, 0.7435, 0.5686], ["Sc", 0.5093, 0.4366, 0.6989], ["O", 0.1545, 0.0628, 0.8904], ["O", 0.4502, 0.5718, 0.7964], ["Sc", 0.4973, 0.9791, 0.9547], ["O", 0.0623, 0.4178, 0.6567], ["O", 0.9558, 0.4796, 0.5829], ["O", 0.8394, 0.4205, 0.7407], ["O", 0.1955, 0.8485, 0.6114], ["Mg", 0.8513, 0.7699, 0.9175], ["O", 0.072, 0.8153, 0.8525], ["O", 0.0758, 0.9255, 0.6681], ["O", 0.6953, 0.8614, 0.5763], ["O", 0.0636, 0.6796, 0.5833], ["Mg", 0.9223, 0.4329, 0.6903], ["Sc", 0.4048, 0.2163, 0.5723], ["O", 0.9697, 0.1383, 0.8696], ["O", 0.2038, 0.5683, 0.6437], ["Mg", 0.7626, 0.4463, 0.6285], ["O", 0.4315, 0.3704, 0.7505], ["O", 0.133, 0.2966, 0.8969], ["Mg", 0.4857, 0.0192, 0.6485], ["O", 0.5745, 0.7121, 0.5481], ["O", 0.523, 0.8717, 0.6319], ["O", 0.7429, 0.3136, 0.8393], ["Sc", 0.5803, 0.6696, 0.9127], ["Mg", 0.2057, 0.064, 0.5307], ["Sc", 0.0183, 0.9872, 0.8626], ["Sc", 0.8282, 0.9405, 0.5917], ["O", 0.2165, 0.1337, 0.6731], ["O", 0.0363, 0.5149, 0.7245], ["O", 0.5957, 0.5151, 0.8948], ["O", 0.0196, 0.2685, 0.5647], ["O", 0.3637, 0.3079, 0.9841], ["Mg", 0.8401, 0.3382, 0.9347], ["O", 0.1951, 0.3127, 0.7091], ["O", 0.9368, 0.47, 0.5022], ["O", 0.54, 0.0995, 0.7879], ["Mg", 0.3519, 0.8402, 0.6302], ["O", 0.6961, 0.289, 0.9241], ["Sc", 0.0382, 0.5645, 0.629], ["O", 0.3075, 0.7477, 0.799], ["Mg", 0.0636, 0.7112, 0.8979], ["O", 0.6714, 0.6876, 0.6332], ["O", 0.6256, 0.6443, 0.9721], ["O", 0.8618, 0.6414, 0.879], ["O", 0.4911, 0.9695, 0.5307], ["O", 0.7562, 0.3154, 0.5308], ["O", 0.0547, 0.0769, 0.7308], ["Mg", 0.0464, 0.1734, 0.9194], ["O", 0.4978, 0.597, 0.6788], ["O", 0.1686, 0.0945, 0.5849], ["Sc", 0.516, 0.723, 0.7956], ["Mg", 0.57, 0.5581, 0.6267], ["Mg", 0.3344, 0.0423, 0.7075], ["O", 0.2932, 0.6381, 0.5266], ["O", 0.3332, 0.2046, 0.8972], ["O", 0.1499, 0.1729, 0.9713], ["Sc", 0.8248, 0.1714, 0.6418], ["Sc", 0.5284, 0.7508, 0.6843], ["O", 0.5665, 0.6817, 0.8502], ["O", 0.8463, 0.0992, 0.5776], ["O", 0.2706, 0.6257, 0.7296], ["Mg", 0.6189, 0.1569, 0.9232], ["O", 0.7506, 0.5509, 0.8149], ["O", 0.52, 0.511, 0.5164], ["Sc", 0.4637, 0.5455, 0.858], ["Sc", 0.7563, 0.9928, 0.7018], ["O", 0.9174, 0.892, 0.4959], ["O", 0.7043, 0.7868, 0.895], ["Sc", 0.189, 0.0087, 0.636], ["Mg", 0.181, 0.2775, 0.5688], ["O", 0.9963, 0.1704, 0.6385], ["Sc", 0.006, 0.112, 0.5791], ["O", 0.688, 0.016, 0.9409]]}, "definitions": "The barrier for holes is the channel's valence edge less the insulator's, and that for electrons is the insulator's conduction edge less the channel's. By our own rule, the glass's valence edge passes over one filled level for every 20 anions, which in oxides usually puts it 0.2 to 0.7 eV under the highest, and with nitrogen can put it further. Its conduction edge passes over up to as many empty levels that are spread over fewer than ten atoms.", "notes_on_the_results": {"caveats": ["The channel has next to no gap in this calculation, and any that the real one has would lower the barrier for electrons."]}, "run_times": ["r²SCAN and HSE06 on the channel's crystal in our DFT code (8 atoms): 296 s on 16 vCPUs (Intel Xeon).", "melt, quench and vibrations of the glass with PET-MAD, 6 runs (115 atoms): 2,374 to 2,617 s each on 4 vCPUs (AMD EPYC).", "r²SCAN relaxation of the glass in our DFT code, 6 runs (115 atoms): 91 to 563 s each on 16 vCPUs (AMD EPYC, Intel Xeon).", "levels of the glass in our DFT code, once with HSE06 and twice with dielectric-dependent PBE0, 6 runs (115 atoms): 310 to 725 s each on 16 vCPUs (AMD EPYC, Intel Xeon).", "melt and quench of the insulator on the channel with PET-MAD, 10 runs (284 atoms): 1,223 to 1,966 s each on 16 vCPUs (AMD EPYC).", "r²SCAN relaxation of the stack in our DFT code, 10 runs (284 atoms): 447 to 1,170 s each on 16 vCPUs (AMD EPYC, Intel Xeon)."]}